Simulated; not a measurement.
{"formula": "SrAg2Si2", "space_group": "P4/nmm", "property": "electric field gradients and quadrupole couplings", "method": {"name": "r²SCAN", "program": "dft", "known_error": "In our tests on 74 crystals, 83 quadrupole couplings of various elements lay typically 10% from the measured ones, and within 25% four times in five, though small ones can be far off."}, "notes": ["The gradients are for atoms at rest. Vzz is the tensor's principal value of largest size. A coupling is the size of eQVzz/h, for the isotope's tabulated quadrupole moment Q (Stone, IAEA, INDC(NDS)-0833, 2021). A site's number counts its element's sites in the structure's order."], "caution": "The crystal's structure or ground state is in some doubt; see the notes after the results.", "values": {"sites": {"Sr": {"Vzz_1e21_V_per_m2": 2.2, "asymmetry": 0.0, "Vzz_axis": "along c", "isotope": "87Sr", "quadrupole_coupling_size_MHz": 16.2, "highest_NQR_line_MHz": 2.7}, "Ag1": {"Vzz_1e21_V_per_m2": -0.72, "asymmetry": 0.0}, "Ag2": {"Vzz_1e21_V_per_m2": -2.61, "asymmetry": 0.0}, "Si1": {"Vzz_1e21_V_per_m2": -4.17, "asymmetry": 0.0}, "Si2": {"Vzz_1e21_V_per_m2": 0.62, "asymmetry": 0.0}}}, "structure": {"origin_choice": 2, "cell": {"a": 4.359, "c": 10.757}, "sites": [["Sr", "2c", 0.25, 0.25, 0.2497], ["Ag", "2a", 0.75, 0.25, 0], ["Ag", "2c", 0.25, 0.25, 0.6313], ["Si", "2b", 0.75, 0.25, 0.5], ["Si", "2c", 0.25, 0.25, 0.8675]], "relaxed_in": "r²SCAN", "starting_structure": "a guess, made by putting other elements into a known structure and scaling its cell"}, "ground_state": {"method": "r²SCAN", "program": "dft", "energy_above_hull_meV_per_atom": 144, "magnetic_order": "none"}, "notes_on_the_results": {"notes": ["At Ag1, Ag2, Si1 and Si2, a coarser mesh of k-points may change the gradient by up to a quarter, or by 0.04 × 10²¹ V/m² where it is small.", "The remaining notes are on the crystal's structure and ground state.", "Another structure of this formula, a measured one (COD 7209362) in space group I4/mmm, lies 134 meV per atom below the crystal."]}, "run_times": {"this_property": ["r²SCAN single point with electric field gradients, 2 runs (10 atoms): 5 s (968 k-points) and 6 s (1,960 k-points) on 16 vCPUs (AMD EPYC)."]}}